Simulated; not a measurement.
{"formula": "PbSn(AsO4)2", "space_group": "C2/m", "property": "refractive index and optical absorption", "method": {"name": "r²SCAN by independent particles, moved to HSE06's gap, without excitons, local fields, phonons or spin–orbit coupling", "program": "dft", "known_error": "In our tests on 54 crystals with direct gaps over 1.2 eV, it missed the refractive index measured below the gap by 3% on average, while Abbe numbers were about a quarter too high, and absorption near the edge was often only half the measured."}, "notes": ["If p, d or f levels of Pb form a band edge, spin–orbit coupling mixes them, which can brighten a weak or forbidden transition, though not one that parity forbids, and can shrink the spread between polarisations.", "Coordinates of k are in the reciprocal axes of the conventional cell.", "The remaining notes are on the crystal's structure and ground state.", "The gap in r²SCAN is typically 20 to 30% too narrow, by our tests.", "With spin–orbit coupling a gap in r²SCAN is usually too narrow, so it needn't be nearer the real one than the gap without."], "caution": "Some of these results are doubtful; see the notes after them.", "structure": {"cell": {"a": 8.224, "b": 5.535, "c": 7.641, "beta": 93.08}, "sites": [["Pb", "2a", 0, 0, 0], ["Sn", "2c", 0, 0, 0.5], ["As", "4i", 0.3691, 0, 0.7176], ["O", "4i", 0.244, 0, 0.5359], ["O", "4i", 0.2976, 0, 0.9158], ["O", "8j", 0.0109, 0.2487, 0.2985]], "relaxed_in": "r²SCAN", "starting_structure": "a calculated one, made by putting other elements into a structure from the Materials Project or the Crystallography Open Database and relaxing it with the learned potential PET-OMat"}, "values": {"refractive_index_at_long_wavelengths": 1.85, "electronic_permittivity": 3.43, "refractive_index_at_589_nm": 1.89, "refractive_index_at_589_nm_by_polarisation": {"along b": 1.85, "at 19° from a": 1.86, "at 16° from c": 1.94}, "birefringence_at_long_wavelengths": 0.084, "birefringence_at_589_nm": 0.089, "abbe_number": 36, "onset_of_direct_absorption_at_1_per_μm_eV": 4.99, "onset_above_band_gap_eV": 0.55, "onset_of_direct_absorption_at_10_per_μm_eV": 5.45, "direct_absorption_at_589_nm_per_μm": 0, "efficiency_of_an_ideal_solar_cell_0.5_μm_thick_by_direct_absorption_percent": 0.0}, "ground_state": {"method": "r²SCAN", "program": "dft", "energy_above_hull_meV_per_atom": 9, "magnetic_order": "none"}, "notes_on_the_results": {"notes": ["Every transition is moved up by 1.13 eV, which makes the least direct gap 4.76 eV, as in HSE06. The band gap in HSE06 is 4.44 eV, and without phonons nothing is absorbed between the two.", "The transition across r²SCAN's least direct gap, at the zone-boundary point k = (0, 0, 0.5), is forbidden or nearly so: its Kane energy 2|p|²/m is under 0.01 eV. The first transition at that point whose mean Kane energy is 1 eV or more lies 0.24 eV higher.", "Some polarisation reaches 1 per μm at 4.98 eV, and at 5.33 eV all of them do, a spread of 0.35 eV. The first polarisation lies at 15° from c and the last at 26° from a, 82° apart.", "Up to 12 eV, the mean ε₂, smoothed by 0.1 eV, has peaks of 3.9 at 7.3 eV, 3.2 at 8.6 eV and 3.5 at 11.1 eV.", "Spin–orbit coupling, which is left out, narrows the least direct gap by 0.11 eV, and may move the onsets by as much.", "The onsets share the error of HSE06's gap. In our tests on crystals other than halides to which it gave 4 to 6 eV, HSE06 missed 14 measured band gaps by 0.4 eV on average, nearly always too narrow, and 28 edges of absorption by as much, either way."]}, "run_times": {"this_property": ["HSE06 single point with band energies (12 atoms, 36 k-points, bands at 4 k-points): 9 s on 16 vCPUs (AMD EPYC).", "r²SCAN single point with independent-particle optics (12 atoms, 96 k-points, 48-point k-mesh for the optics, 91 bands, k·p interpolation between the k-points): 39 s on 4 vCPUs (Intel Xeon).", "r²SCAN single point with independent-particle optics (12 atoms, 96 k-points, 1 k-point for the optics, 22 empty bands): 19 s on 4 vCPUs (Intel Xeon).", "Together these used 6.3 vCPU-minutes."]}}